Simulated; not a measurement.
{"step": "ScCp2Cl* → ScCp2* + Cl*", "covered_by": "Cl*, 14 in the cell, or 6.9 a nm²", "abbreviations": {"Cp": "cyclopentadienyl, C5H5"}, "face": "Al₃Sc(111)", "about": "Part of a network of reactions for the thermal atomic layer deposition of Al3Sc on itself. The slab was cut from the crystal at rev-vdW-DF2's lattice (a = 4.094 Å), and is 7.3 Å thick, with its lowest 50% of atoms held and Al and Sc outermost. In rev-vdW-DF2 it had the lowest surface energy of 9 endings of 5 low-index faces that aren't polar, each in its smallest cell, at chemical potentials midway between those of the film's equilibria with its two neighbouring solids. In rev-vdW-DF2's tests of this slab with Cl, CO and an adatom, a finer k-mesh than the energies' moved an energy of adsorption by up to 0.03 eV (2.3%), a wider cell (where the site was the same) by 0.04 eV (2.8%), and more held layers by 0.11 eV (7.6%), where the percentages are of those energies' mean size.", "method": "Plane-wave PAW DFT in our DFT code. rev-vdW-DF2 made the structures and vibrations, from starts that learned potentials proposed, and r²SCAN+rVV10, optB88-vdW and RPBE are single points on those structures. optB88-vdW is close kin to rev-vdW-DF2, so their agreement shows little. RPBE has no dispersion, so it binds large fragments too weakly, to the slab and to each other. A star marks what is adsorbed. Energies are electronic, with no zero-point energy unless they say so. PET-MAD ran with D3 dispersion. The slab is Al84Sc28, with its lowest 56 atoms held, in a cell of 2.03 nm² by 27.5 Å, with a dipole correction. Its k-mesh is 2×2 shifted for structures and 2×2 shifted for energies, which are extrapolated from a Gaussian smearing of 0.2 eV. Each energy had a search for lower electronic states. rev-vdW-DF2's also tested for a magnet, and the other methods have spin only where it found one. In a bond or a structure the slab's atoms are marked (s) and the layer's (l), and z is from the slab's highest atom under the layer alone. Atoms count as bonded within 1.22 times the sum of their covalent radii plus 0.1 Å, and hollows of different stacking aren't told apart. Wavenumbers are with the slab held still, so by the reduced mass the stretch of a bond to one of its atoms is too low, by up to about half where that atom is much the lighter. The layer is held still too, so the stretch of a heavy atom's bond to one of its light atoms can be several times too low. The layer's copies are spectators, and whatever the equation names is added to them. Every structure has that same count, which stay whole on the slab but are arranged anew, and its energy is taken against the layer alone, as its own search arranged it, which needn't be the lowest way. What is added can squeeze the spectators into the rest of a small cell, which can cost more than on a wide face at this coverage. Only a metal atom that is added, bare or in a complex, may bond to spectators, and not if one of its ligands is their like. Any other bond to one counts as another species, and so as another step. Whether such a layer would form, or last at a process's temperature, isn't tested here. Each reactant and product is at its lowest found, in a cell of its own with the whole layer. But ScCp2Cl* was sought by landing the free molecule, so a lower form may lie behind a barrier. A path may pass through such a form, and the values still count from the given one.", "the_layer_alone_in_rev-vdW-DF2": {"copies_by_their_bonds": {"Cl to 1 Al and 1 Sc": 10, "Cl to 2 Al and 1 Sc": 4}}, "search": "The learned potential PET-MAD began 18 scans and 40 guesses with the bonds half made, tried tops in 64 further arrangements of the spectators, and refined the lowest. DFT tried 2 of its lowest paths, and a lower one may exist. Moves between sites, of the spectators too, are taken to be faster than the step.", "known_errors": ["Against 15 barriers of small molecules on Ru, Rh, Ir and NiAl, derived from measurements (three are those of functionals that match molecular beams, one of them RPBE), the mean absolute error was 0.41 eV (46% of the mean size) in rev-vdW-DF2, 0.50 (55%) in r²SCAN+rVV10, 0.35 (39%) in optB88-vdW and 0.16 (18%) in RPBE. On average rev-vdW-DF2 put the 7 from the gas 0.56 eV (77%) too low, the 5 splittings on the surface 0.29 eV (31%) too low and the 3 recombinations 0.28 eV (22%) too high. In rev-vdW-DF2, 29 differences between them of over 0.2 eV (0.87 on average) were 58% off, and 86% had the right sign. So rev-vdW-DF2 missed our pass mark (0.2 eV and 25%, with differences under 50% off and 85% right in sign). RPBE met it. Trends between faces are barely tested. No measured case had a halogen, a precursor or a large ligand, or was on Mo or a silicide.", "In all 26 whole reactions that were checked against tabulated enthalpies (of metal halides, carbonyls and RuO₄), all four methods put the way from the gaseous precursor to the film too far uphill, by a mean 1.6 to 1.9 eV a molecule (47% to 57% of the mean size). Their spread doesn't show this error, and how it's shared among the steps is unknown.", "That check is of clean faces. Among spectators only two values were checked, water's binding among O on Ru and CO's barrier to burning among O on Rh (with 0.44 of a layer, against the measured 0.5), and the mean absolute error was 0.18 eV (20% of the mean size) in rev-vdW-DF2, 0.33 (37%) in r²SCAN+rVV10, 0.18 (21%) in optB88-vdW and 0.27 (30%) in RPBE. These are too few for a pass.", "A lower arrangement may exist. A fragment that is no step's reactant has seldom had such a start.", "Of 161 random states and tops on covered faces, a search twice as long from another seed found one lower by over 0.1 eV for 29 (18%), by 1.12 eV at most, and only a higher one for 25. It found one for 1 of the 2 that had none.", "In 14 random cases with no spin in the narrower cells, VASP's r²SCAN+rVV10 gave the saddles' heights over their two ends within 0.008 eV of this program's on average (1.0% of their mean size), and 0.04 eV at worst."], "outcome": "The top is a saddle that was converged on DFT's forces, with a negative curvature along its mode. DFT relaxations from its two sides gave the structures before and after it. Those could stop at 0.05 eV/Å, so either may be a shelf and no true minimum.", "top_above_the_reactants_eV": {"covered": {"rev-vdW-DF2": 0.84, "r²SCAN+rVV10": 0.74, "optB88-vdW": 0.93, "RPBE": 1.95, "range": "1.21 eV, 109% of their mean size (0.19 eV without RPBE)"}, "clean": {"rev-vdW-DF2": 0.23, "r²SCAN+rVV10": 0.25, "optB88-vdW": 0.29, "RPBE": 0.49}}, "top_above_the_free_molecule_eV": {"covered": {"rev-vdW-DF2": -0.29, "r²SCAN+rVV10": -0.43, "optB88-vdW": -0.43, "RPBE": 2.02, "range": "2.45 eV, 309% of their mean size (0.14 eV without RPBE)", "signs": "differ, but only by RPBE's"}, "clean": {"rev-vdW-DF2": -1.17, "r²SCAN+rVV10": -1.16, "optB88-vdW": -1.22, "RPBE": 0.32}}, "rise_of_the_top_from_the_clean_face_eV": {"rev-vdW-DF2": 0.88, "r²SCAN+rVV10": 0.73, "optB88-vdW": 0.8, "RPBE": 1.7, "range": "0.97 eV, 94% of their mean size (0.15 eV without RPBE)", "signs": "agree"}, "rates": {"about": "By transition-state theory, at kT/h over the highest in free energy of the top and the two sides, with no tunnelling, diffusion or count of equivalent paths. Where two fragments meet, a constant is per site, and is to be multiplied by both coverages. The adsorbate's atoms vibrate harmonically on a rigid slab, with imaginary modes and those under 50 cm⁻¹ raised to that, which understates the entropy of what is loosely bound. They leave out the layer's own vibrations and the entropy of its arrangements. The products apart have no energy here, so no rise to them is counted.", "°C": [200, 300, 400], "forward": {"rev-vdW-DF2_zero_point_change_to_the_top_eV": -0.01, "rev-vdW-DF2_prefactor_over_the_top_at_300_°C_per_s": "2.8e+11", "log10_rate_constant_per_s": {"rev-vdW-DF2": [2.6, 4.2, 5.2], "r²SCAN+rVV10": [3.6, 5.0, 5.9], "optB88-vdW": [1.7, 3.4, 4.6], "RPBE": [-9.2, -5.6, -3.1], "range": [12.8, 10.6, 9.0], "range_without_RPBE": [1.9, 1.6, 1.3]}}, "from_the_gas": {"about": "Of an ideal gas that is trapped at every collision, and then either leaves or takes this step, on 15 sites a nm². It assumes a free way to where the path begins, which may be a ready hole in the layer, so the real chance may be orders of magnitude lower.", "collisions_per_site_and_s_at_10_Pa": [5600.0, 5100.0, 4700.0], "log10_chance_per_collision_if_the_way_in_is_free": {"rev-vdW-DF2": [-3.8, -4.1, -4.3], "r²SCAN+rVV10": [-2.2, -2.8, -3.2], "optB88-vdW": [-2.3, -2.9, -3.3], "RPBE": [-28.3, -24.4, -21.6], "range": [26.1, 21.6, 18.4], "range_without_RPBE": [1.6, 1.3, 1.1]}}}, "in_rev-vdW-DF2": {"apart": {"ScCp2Cl*": "Cl to 1 Sc"}, "along_the_path": {"before": {"eV_against_the_top_on_the_structures_mesh": -0.18, "parting_Sc1–Cl22_Å": 2.56, "bonded": "H to 1 Sc; Cl to 1 Al"}, "top": {"eV_against_the_top_on_the_structures_mesh": 0.0, "parting_Sc1–Cl22_Å": 3.51, "bonded": "Sc to 1 Al; H to 1 Sc; Cl to 1 Al and 1 Sc"}, "after": {"eV_against_the_top_on_the_structures_mesh": -0.05, "parting_Sc1–Cl22_Å": 4.41, "bonded": "Sc to 1 Al and 1 Sc; H to 1 Sc; Cl to 1 Al and 1 Sc"}}, "at_the_top": {"bonds_to_the_slab_Å": {"Sc1–Al(s)": [3.35], "H5–Sc(s)": [2.23], "Cl22–Al(s)": [2.41], "Cl22–Sc(s)": [2.66]}, "own_bonds_Å": {"Sc1–C2": 2.46, "Sc1–C4": 2.42, "C2–C4": 1.42, "Sc1–C6": 2.46, "C4–C6": 1.43, "Sc1–C8": 2.47, "C6–C8": 1.41, "Sc1–C10": 2.47, "C2–C10": 1.41, "C8–C10": 1.43, "Sc1–C12": 2.44, "Sc1–C14": 2.44, "C12–C14": 1.42, "Sc1–C16": 2.46, "C14–C16": 1.42, "Sc1–C18": 2.48, "C16–C18": 1.42, "Sc1–C20": 2.45, "C12–C20": 1.42, "C18–C20": 1.42}, "bader_charge_e": -0.26, "bader_charges_e": {"Sc1": 1.63, "C2": -0.15, "C4": -0.26, "C6": -0.15, "C8": -0.12, "C10": -0.14, "C12": -0.17, "C14": -0.16, "C16": -0.16, "C18": -0.12, "C20": -0.15, "Cl22": -0.81}, "work_function_eV": {"the_layer_alone": 4.98, "with_it": 4.33}, "wavenumbers_cm-1": "14i 45 59 69 78 91 94 102 122 144 182 200 253 260 268 306 330 404 593 596 601 603 767 779 786 798 806 821 827 832 835 852 872 893 899 933 959 1006 1013 1018 1047 1055 1056 1060 1127 1129 1227 1247 1342 1358 1363 1367 1418 1426 1428 1431 2850 3126 3127 3133 3135 3149 3152 3157 3162 3172", "to_the_nearest_spectators_Å": ["H3–Cl(l) 2.47", "H13–Cl(l) 2.55", "H15–Cl(l) 2.71"], "structure_Å": "Sc1 0.00 0.00 3.11; C2 -1.79 1.64 3.50; H3 -1.63 2.70 3.30; C4 -2.26 0.68 2.57; H5 -2.78 0.93 1.63; C6 -2.39 -0.57 3.25; H7 -2.75 -1.50 2.82; C8 -1.96 -0.38 4.58; H9 -1.92 -1.14 5.35; C10 -1.58 0.99 4.73; H11 -1.22 1.46 5.64; C12 1.71 -1.70 3.49; H13 1.83 -2.52 2.78; C14 2.37 -0.45 3.46; H15 3.09 -0.11 2.72; C16 1.94 0.30 4.58; H17 2.26 1.31 4.84; C18 1.03 -0.49 5.31; H19 0.53 -0.21 6.24; C20 0.87 -1.73 4.63; H21 0.23 -2.56 4.92; Cl22 2.08 2.56 1.93; Al(s) 0.57 -1.21 0.04; Sc(s) -1.58 0.63 -0.23; Sc(s) 3.87 2.46 -0.04; Al(s) 1.05 1.55 0.00; Cl(l) -0.72 4.51 1.89; Cl(l) 2.38 -4.79 1.78; Cl(l) 4.45 -2.23 1.72"}}, "doubts": ["The barrier to getting through the layer from the gas has no estimate here, and may be what limits this step.", "Some of these results are doubtful; see the notes after them."], "notes_on_the_results": {"doubts": ["In rev-vdW-DF2 1 of 5 starts of ScCp2Cl* didn't stay as they were. The lowest of those bonded to a spectator, or changed or pushed off one, 0.00 eV above the given state."]}, "run_times": ["a search for a fragment's layers with the learned potential PET-MAD (147 atoms): 6,198 s on 16 vCPUs (Intel Xeon).", "anneals by molecular dynamics, and relaxations with a learned potential, and not DFT (126 atoms): 127 s on one shared H100.", "relaxations with a learned potential, and not DFT (126 atoms): 2 s on one shared H100.", "rev-vdW-DF2 relaxation of a slab in our DFT code, 4 runs (126 atoms): 102 to 357 s each on 16 vCPUs (AMD EPYC, Intel Xeon).", "rev-vdW-DF2 single point on a slab in our DFT code, with a search for lower electronic states, 4 runs (126 to 148 atoms): 47 to 178 s each on 16 vCPUs (AMD EPYC, Intel Xeon).", "a search for a fragment's poses with the learned potential PET-MAD (134 atoms): 1,449 s on 16 vCPUs (Intel Xeon).", "a search for a step's saddles with the learned potential PET-MAD, 2 runs (134 to 148 atoms): 1,170 to 1,920 s each on 16 vCPUs (AMD EPYC, Intel Xeon).", "a search for a fragment's poses among spectators with the learned potential PET-MAD (148 atoms): 656 s on 16 vCPUs (Intel Xeon).", "rev-vdW-DF2 search for a saddle and its ends in our DFT code, with the learned potential PET-MAD choosing the steps (148 atoms): 935 s on 16 vCPUs (AMD EPYC).", "r²SCAN+rVV10 single point on a slab in our DFT code, with a search for lower electronic states, 2 runs (126 to 148 atoms): 110 to 353 s each on 16 vCPUs (AMD EPYC, Intel Xeon).", "optB88-vdW single point on a slab in our DFT code, with a search for lower electronic states, 2 runs (126 to 148 atoms): 79 to 91 s each on 16 vCPUs (Intel Xeon).", "RPBE single point on a slab in our DFT code, with a search for lower electronic states, 2 runs (126 to 148 atoms): 37 to 38 s each on 16 vCPUs (AMD EPYC, Intel Xeon).", "rev-vdW-DF2 force constants of an adsorbate by finite differences in our DFT code, 4 runs (148 atoms): 736 to 1,246 s each on 16 vCPUs (AMD EPYC, Intel Xeon)."]}